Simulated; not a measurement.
{"formula": "NiAl", "space_group": "Pm-3m", "property": "the elastic constants, and the bulk, shear and Young's moduli, in a hybrid", "method": {"name": "small strains in a hybrid, starting from the crystal as relaxed in B3LYP", "program": "dft", "run_in": "B3LYP", "as_run": ["The DFT code strained the relaxed crystal in B3LYP. Its stresses are corrected for a coarse k-mesh by runs of r²SCAN. r²SCAN has next to no gap there, so that correction is rough. With unscreened exchange a metal's shear constants may be further off."], "in_general": "The crystal is strained slightly along each independent direction, in the hybrid that relaxed it and its own magnetic order. Each cell's atoms are relaxed on a coarse k-mesh, and r²SCAN's change of stress on a fine one corrects for that, except in a magnetic or correlated insulator, or where a strain nearly closes r²SCAN's gap. The moduli are Hill's means at 0 K. The DFT code relaxes the crystal and each strained cell's atoms, and gives the stresses. Our own scripts combine them and fit the constants."}, "caution": "Some of these results are doubtful; see the notes after them.", "structure": {"cell": {"a": 2.891}, "sites": [["Ni", "1a", 0, 0, 0], ["Al", "1b", 0.5, 0.5, 0.5]], "relaxed_in": "B3LYP", "starting_structure": "a measured one from the Crystallography Open Database"}, "values": {"bulk_modulus_in_GPa": 158, "shear_modulus_in_GPa": 74, "Young's_modulus_in_GPa": 191}, "notes_on_the_results": {"notes": ["The DFT code strained the relaxed crystal in B3LYP. Its stresses are corrected for a coarse k-mesh by runs of r²SCAN. r²SCAN has next to no gap there, so that correction is rough. With unscreened exchange a metal's shear constants may be further off.", "Elastic constants in GPa (atoms relaxed under strains of about 2%): C₁₁ = 218, C₁₂ = 128, C₄₄ = 102.", "A polycrystal, by Hill's mean: bulk modulus 158 GPa, shear modulus 73.6 GPa, Young's modulus 191 GPa, Poisson's ratio 0.30.", "With 2,916 k-points on the coarse mesh in place of 2,048, the bulk and shear moduli are 158 and 63.3 GPa, and single strains' stiffnesses move by up to 25%.", "Held at the hybrid's lattice and not its own, and with its atoms relaxed, r²SCAN gives a bulk modulus of 157 GPa and a shear modulus of 77.0 GPa."], "on_the_method": {"caveats": ["With 2,916 k-points on the coarse mesh in place of 2,048, the bulk and shear moduli are 158 and 63.3 GPa, and single strains' stiffnesses move by up to 25%."]}}, "run_times": {"this_calculation": ["r²SCAN relaxation in a fixed cell for the elastic constants (2 atoms, 28×28×28 k-mesh, 1 step): 11 s on 4 vCPUs (AMD EPYC).", "r²SCAN relaxation in a fixed cell for the elastic constants, 2 runs (2 atoms, 28×28×28 k-mesh, 1 step): 10 to 19 s each on 16 vCPUs.", "B3LYP relaxation in a fixed cell for the elastic constants, 2 runs (2 atoms, 2,048 k-points, 1 step): 51 to 69 s each on 16 vCPUs (AMD EPYC).", "r²SCAN single point for the elastic constants, 6 runs (2 atoms): from 2 s (2,048 k-points) to 17 s (28×28×28 k-mesh) on 4 vCPUs, summing to 55 s.", "B3LYP single point for the elastic constants, 2 runs (2 atoms, 2,916 k-points): 1.9 to 2.3 min each on 16 vCPUs.", "Together these used 1.9 vCPU-hours."]}}